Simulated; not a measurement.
{"formula": "TiPtCu2", "space_group": "P2_1/m", "property": "electric field gradients and quadrupole couplings", "method": {"name": "r²SCAN", "program": "dft", "known_error": "These runs use's own PAW data, which differ from the ground state's."}, "notes": ["The gradients are for atoms at rest. Vzz is the tensor's principal value of largest size. A coupling is the size of eQVzz/h, for the isotope's tabulated quadrupole moment Q (Stone, IAEA, INDC(NDS)-0833, 2021). A site's number counts its element's sites in the structure's order.", "Spin–orbit coupling is left out, which can move the gradients at and beside Pt. In our tests it moved some heavy elements' by next to nothing, and Bi's in Bi₂Se₃ by over half.", "At Ti, Cu1 and Cu2, a coarser mesh of k-points may change the gradient by up to a quarter, or by 0.04 × 10²¹ V/m² where it is small.", "We haven't compared a gradient at Pt with measurement, so the known error doesn't cover it."], "values": {"sites": {"Ti": {"Vzz_1e21_V_per_m2": 1.61, "asymmetry": 0.46, "isotope": "49Ti", "quadrupole_coupling_size_MHz": 9.62, "highest_NQR_line_MHz": 2.02}, "Pt": {"Vzz_1e21_V_per_m2": 11.7, "asymmetry": 0.24, "Vzz_axis": "at 16° to its shortest bond (to Ti)"}, "Cu1": {"Vzz_1e21_V_per_m2": 3.19, "asymmetry": 0.17, "isotope": "63Cu", "quadrupole_coupling_size_MHz": 17.0, "highest_NQR_line_MHz": 8.54}, "Cu2": {"Vzz_1e21_V_per_m2": -1.31, "asymmetry": 0.26, "isotope": "63Cu", "quadrupole_coupling_size_MHz": 6.95, "highest_NQR_line_MHz": 3.51}}}, "structure": {"cell": {"a": 4.637, "b": 4.462, "c": 5.259, "beta": 90.56}, "sites": [["Ti", "2e", 0.1546, 0.25, 0.2283], ["Pt", "2e", 0.6773, 0.25, 0.9936], ["Cu", "2e", 0.172, 0.25, 0.7197], ["Cu", "2e", 0.6647, 0.25, 0.4972]], "relaxed_in": "r²SCAN", "starting_structure": "a calculated one from the Alexandria database"}, "ground_state": {"method": "r²SCAN", "program": "dft", "energy_above_hull_meV_per_atom": 40, "magnetic_order": "none"}, "notes_on_the_results": {"notes": ["By Löwdin's projections in the DFT code, Pt's d orbitals hold 8.99 electrons, and dxy + dx²−y² − (dxz + dyz)/2 − dz² is +0.01, with z along the axis of Vzz. These counts move charge from anions to cations, so they compare only between sites with like neighbours, and to about 0.03 electron. A positive imbalance makes Vzz more positive, but uneven p orbitals, which aren't counted, often outweigh it.", "The gradient at Pt is what is left of large parts that cancel."]}, "run_times": {"this_property": ["r²SCAN single point with electric field gradients (8 atoms, 3,456 k-points): 60 s on 16 vCPUs (Intel Xeon).", "r²SCAN single point with electric field gradients on a coarser k-mesh as a check (8 atoms, 1,680 k-points): 2.4 min on 4 vCPUs (Intel Xeon).", "r²SCAN single point (8 atoms, 784 k-points): 17 s on 16 vCPUs (AMD EPYC).", "Together these used 30 vCPU-minutes."]}}